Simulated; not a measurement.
{"formula": "Rb3PaS8", "space_group": "I-42m", "property": "band gap", "method": {"name": "HSE06, without phonons or spin–orbit coupling, but for the values that name the coupling", "program": "dft", "known_error": "In our three tests on gaps that end in an empty f level, HSE06 without spin–orbit coupling lay 0 to 1.1 eV above the measured optical gap."}, "notes": ["The change that spin–orbit coupling makes to the gap is from HSE06 made self-consistent with it.", "Coordinates of k are in the reciprocal axes of the conventional cell.", "The remaining notes are on the crystal's structure and ground state.", "Few compounds of Pa have been made, so a missing competing phase is likelier than usual."], "structure": {"cell": {"a": 8.537, "c": 9.566}, "sites": [["Rb", "2a", 0, 0, 0], ["Rb", "4d", 0, 0.5, 0.25], ["Pa", "2b", 0, 0, 0.5], ["S", "8i", 0.1432, 0.1432, 0.2851], ["S", "8i", 0.2244, 0.2244, 0.4782]], "relaxed_in": "r²SCAN+rVV10", "starting_structure": "a guess, made by putting other elements into another crystal's structure, and relaxing or resizing it with learned potentials"}, "values": {"band_gap_eV": 2.69, "gap_type": "indirect", "valence_top_at": "zone-boundary point k = (0.5, 0.5, 0)", "conduction_bottom_at": "Γ", "least_direct_gap_eV": 2.76, "least_direct_gap_at": "zone-boundary point k = (0.5, 0.5, 0)", "band_gap_with_spin_orbit_eV": 2.54, "gap_type_with_spin_orbit": "indirect, but nearly direct", "least_direct_gap_with_spin_orbit_eV": 2.57}, "ground_state": {"method": "r²SCAN+rVV10", "program": "dft", "energy_above_hull_meV_per_atom": 0, "band_gap_eV": 1.79, "band_gap_with_spin_orbit_eV": 1.59, "magnetic_order": "none"}, "run_times": {"this_property": ["HSE06 single point with band energies, 2 runs (12 atoms): 34 s (16 k-points, bands at 1 k-point) and 55 s (3×3×3 k-mesh, bands at 4 k-points) on 16 vCPUs.", "HSE06+SOC single point with band energies (12 atoms, 16 k-points, bands at 1 k-point): 3.2 min on 16 vCPUs (Intel Xeon).", "Together these used 75 vCPU-minutes."]}}